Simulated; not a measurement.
{"formula": "CsTbCdSe3", "space_group": "Cmcm", "property": "an insulator's optical gap, which is its quasiparticle gap less the exciton's binding", "method": {"name": "G₀W₀ with the Wannier–Mott model, starting from the crystal as relaxed in r²SCAN+rVV10", "program": "dft", "as_run": ["Optical gap by G₀W₀, with the Wannier–Mott model in place of the Bethe–Salpeter equation, in the DFT code, from r²SCAN's states on its structure from r²SCAN+rVV10. Spin–orbit coupling, phonons and the ions' screening are left out."], "by_quantity": ["optical gap: G₀W₀ and the Wannier–Mott model, for the lowest exciton, which may be dark or indirect; with the binding by the Wannier–Mott model"], "in_general": "The lowest singlet exciton's binding energy is taken off G₀W₀'s gap from r²SCAN, which copper can make 1 eV too low. Spin–orbit coupling, phonons and the ions' screening are left out. The result missed 45 measured optical gaps above 3 eV by 0.4 eV on average, against HSE06's 0.8. It was 0.3 eV too high in d⁰ and f⁰ oxides under 5 eV, probably partly because our basis is incomplete, and averaged 0.3 too low above 5 eV. The DFT code calculates the quasiparticle levels and solves the equation. Our own scripts extrapolate both in k-points and basis, subtract the binding from the gap, and use the Wannier–Mott formula for an exciton that is too wide.", "caveats": ["No parameter was fitted to measurement, but r²SCAN is G₀W₀'s usual start here because it came nearest to measured gaps in tests, which may have included this crystal.", "Our PAW files hold the 4f electrons of Tb in the core, as those of a trivalent ion, so its 4f moments and levels are left out unless a method treats that shell by name."]}, "notes": ["Optical gap by G₀W₀, with the Wannier–Mott model in place of the Bethe–Salpeter equation, in the DFT code, from r²SCAN's states on its structure from r²SCAN+rVV10. Spin–orbit coupling, phonons and the ions' screening are left out.", "The 4f electrons of Tb are held in the core, so this is the gap between the other bands, and any 4f level inside it is missed. There is no harder PAW file with that core, so every run has the usual one for Tb."], "caution": "Some of these results are doubtful; see the notes after them.", "values": {"optical_gap_by_G₀W₀_and_the_Wannier–Mott_model_in_eV": "3.6 (with the binding by the Wannier–Mott model)", "energy_of_the_lowest_direct_exciton_by_G₀W₀_and_the_Wannier–Mott_model_in_eV": 3.6, "excess_of_the_least_direct_gap_over_the_band_gap_by_G₀W₀_before_the_exciton_in_eV": 0, "binding_energy_of_the_exciton_that_the_optical_gap_counts_in_eV": "0.1 (by the Wannier–Mott model)", "band_gap_by_G₀W₀_before_the_exciton_in_eV": 3.7, "is_found_to_have_a_dark_or_weak_lowest_exciton_with_no_bright_line_within_0.4_eV_(counted_as_no_if_its_brightness_isn't_calculated)": false}, "structure": {"cell": {"a": 4.254, "b": 15.818, "c": 11.094}, "sites": [["Cs", "4c", 0, 0.257, 0.25], ["Tb", "4a", 0, 0, 0], ["Cd", "4c", 0, 0.5427, 0.25], ["Se", "4c", 0, 0.9405, 0.25], ["Se", "8f", 0, 0.3787, 0.5449]], "relaxed_in": "r²SCAN+rVV10", "starting_structure": "a measured one from the Crystallography Open Database"}, "notes_on_the_results": {"notes": ["Band gap by G₀W₀: 3.70 eV, direct, at Γ. In r²SCAN+rVV10 the conduction-band bottom lies elsewhere, at the zone-boundary point k = (0, 1, 0). G₀W₀ puts the band there 0.18 eV above its own bottom. Here k is in the reciprocal axes of the conventional cell.", "The exciton is too wide for the equation's k-meshes, so its binding there isn't settled. The Wannier–Mott model stands in, with r²SCAN's masses and an electronic permittivity of 5.14 by perturbation theory. It gives a binding energy of 0.10 eV. The exciton's brightness isn't calculated.", "Optical gap: 3.60 eV, with a numerical error of about 0.08 eV."], "on_the_method": {"caveats": ["The exciton is too wide for the equation's k-meshes, so its binding there isn't settled. The Wannier–Mott model stands in, with r²SCAN's masses and an electronic permittivity of 5.14 by perturbation theory. It gives a binding energy of 0.10 eV."], "uncertainty_of_the_calculation": {"optical gap": "0.08 eV"}}}, "run_times": {"this_calculation": ["G₀W₀@r²SCAN quasiparticle energies with their ground state, 3 runs (12 atoms): from 24 s (4 k-points, 936 bands, 100 eV screening cutoff) to 73 s (10 k-points, 936 bands, 100 eV screening cutoff) on 4 vCPUs (AMD EPYC), summing to 2.8 min.", "G₀W₀@r²SCAN quasiparticle energies with their ground state, 2 runs (12 atoms): 33 s (20 k-points, 936 bands, 100 eV screening cutoff) and 60 s (4 k-points, 1,884 bands, 165 eV screening cutoff) on 16 vCPUs (AMD EPYC).", "G₀W₀@r²SCAN quasiparticle energies with their ground state (12 atoms, 4 k-points, 3,641 bands, 260 eV screening cutoff): 2.4 min on 60 vCPUs (AMD EPYC).", "r²SCAN+rVV10 single point with band energies (12 atoms, 24 k-points, bands at 8 k-points): 16 s on 4 vCPUs (AMD EPYC).", "r²SCAN single point, 2 runs (12 atoms): 11 s (24 k-points) and 19 s (120 k-points) on 4 vCPUs (AMD EPYC).", "r²SCAN single point with band energies, 2 runs (12 atoms): 7 s (24 k-points, bands at 49 k-points) and 11 s (120 k-points, bands at 53 k-points) on 16 vCPUs (Intel Xeon).", "r²SCAN single point with band energies, 2 runs (12 atoms): 12 s (24 k-points, bands at 8 k-points) and 26 s (120 k-points, bands at 15 k-points) on 4 vCPUs (AMD EPYC).", "r²SCAN DFPT permittivity and Born charges with their ground state (12 atoms, 81 k-points, 768-point k-mesh for the field's response in a reduced basis): 8.3 min on 16 vCPUs (Intel Xeon).", "BSE@r²SCAN singlet and triplet excitons with their ground state and RPA screening, 4 runs (12 atoms, 9 valence and 6 conduction bands, 300 empty bands in the screening, 50 eV screening cutoff): from 36 s (20 k-points) to 9.0 min (81 k-points) on 16 vCPUs, summing to 14 min.", "Together these used 9.0 vCPU-hours."]}}